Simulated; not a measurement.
{"formula": "NaMgF3", "space_group": "Pnma", "property": "the thermal expansion, the Grüneisen parameter, and the volume and bulk modulus when warm", "method": {"name": "quasi-harmonic phonons, starting from the crystal as relaxed in r²SCAN", "program": "The DFT code; the learned potential PET-OMAD; the learned potential PET-MAD; the learned potential PET-OMat", "settings": {"functional": "PBEsol", "axes": false}, "run_in": "PBEsol", "by_quantity": ["bulk modulus: PBEsol, Reuss's bound at 300 K, on the crystal relaxed again in that", "Grüneisen parameter: PBEsol, quasi-harmonic to first order, at 300 K, on the crystal relaxed again in that", "heat capacity: PBEsol, quasi-harmonic to first order, at constant pressure, with the electrons' part, if any, at 300 K, on the crystal relaxed again in that", "linear thermal expansion: PBEsol, quasi-harmonic to first order, at 300 K, on the crystal relaxed again in that; a mean over directions"], "in_general": "Phonons at a few wavevectors are calculated with the crystal pulled and pushed, after relaxing it in the chosen functional. Grüneisen's relation gives the expansion, at the volume of 0 K. Further anharmonicity and magnetic disorder are left out. For 50 simple crystals at 300 K, PBEsol and r²SCAN were typically 5–10% off measurement, and one time in ten a quarter off (Adachi, 2009; Corruccini and Gniewek, 1961; others). The DFT code gives the forces and stresses. Our own scripts take the compliance and the phonons by finite differences, and sum over the modes. Learned potentials, on structures that they relaxed, usually guide the choice of wavevectors and swelling.", "caveats": ["Learned potentials only chose its wavevectors and screened its stability.", "Here the full approximation takes each frequency as a straight line in the strain. In our test on seven cubic crystals, a fifth to a third of its rise over the first-order value came from that simplification.", "This first-order formula was chosen here over the full quasi-harmonic one because it matched measured expansions better, and this crystal may have been among those compared."]}, "caution": "Some of these results are doubtful; see the notes after them.", "structure": {"cell": {"a": 5.483, "b": 7.623, "c": 5.319}, "sites": [["Na", "4c", 0.0524, 0.25, 0.486], ["Mg", "4a", 0, 0, 0], ["F", "4c", 0.469, 0.25, 0.5951], ["F", "8d", 0.204, 0.5498, 0.7011]], "relaxed_in": "r²SCAN", "starting_structure": "a measured one from the Crystallography Open Database"}, "values": {"mean_linear_thermal_expansion_at_300_K_by_PBEsol_in_10⁻⁶/K": 23.7, "mean_linear_thermal_expansion_from_300_to_1000_K_by_PBEsol_in_10⁻⁶/K": null, "mean_Grüneisen_parameter_at_300_K_by_PBEsol": 1.56, "thermal_pressure_coefficient_at_300_K_by_PBEsol_in_MPa/K": 4.84, "Reuss_bulk_modulus_at_300_K_by_PBEsol_in_GPa": "64.6 (and 71.5 at 0 K without vibrations)", "heat_capacity_at_constant_pressure_at_300_K_by_PBEsol_in_J/(K·mol_of_atoms)": 22.2, "volume_at_300_K_with_vibrations_by_PBEsol_in_Å³_per_atom": "11.63 (and 11.31 without them)", "mean_linear_thermal_expansion_at_300_K_in_the_full_quasi-harmonic_approximation_by_PBEsol_in_10⁻⁶/K": 26.6, "share_of_the_positive_part_of_the_expansion_at_300_K_that_modes_with_a_negative_Grüneisen_parameter_cancel_by_PBEsol_in_%": 0}, "notes_on_the_results": {"notes": ["Thermal expansion, quasi-harmonic to first order, in the DFT code with PBEsol, after relaxing the crystal again in that method, to 11.31 Å³ per atom. The phonons are frozen waves at one special wavevector, in a supercell of 40 atoms, with the crystal pulled and pushed by up to 0.8%. The wavevectors were chosen by the learned potentials PET-OMAD and PET-MAD, which give 23.6 and 21.5 × 10⁻⁶/K for the mean coefficient, on structures that the potentials relaxed and DFT didn't. In our tests such a set typically missed a denser one's mean coefficient by 1%, and one time in ten by 4%.", "At 300 K the mean linear coefficient is 23.7 × 10⁻⁶/K. The mean coefficient is 12.2 at 100 K, 20.6 at 200 K, 25.1 at 400 K, 25.8 at 500 K and 26.5 at 700 K. By 1000 K its mean length has changed by over 1.7%, beyond which this first-order theory isn't trusted. At face value, and if the crystal stays solid, it gives 26.8 at 1000 K, 27.0 at 1300 K and an average of 26.1 from 300 to 1000 K, which isn't counted as a result. The modes and the stiffness are kept as at 0 K, so a real crystal's coefficient usually rises further when hot.", "At 300 K the coefficient is the mean Grüneisen parameter, 1.56, times the heat capacity, 3.10 J/(K cm³), over three times the bulk modulus, 67.9 GPa by Reuss's bound, all at the volume that zero-point motion gives at 0 K. The first two multiply to the thermal pressure coefficient, by which the pressure rises at fixed volume: 4.84 MPa/K. The full quasi-harmonic approximation, which lets the crystal soften as it swells, gives 26.6 × 10⁻⁶/K, and in insulators tends to overshoot. Here the full approximation takes each frequency as a straight line in the strain. In our test on seven cubic crystals, a fifth to a third of its rise over the first-order value came from that simplification.", "The lowest third of the modes, at 131 cm⁻¹ on average and with 52% of their kinetic energy on F, have a Grüneisen parameter of 1.75, and add 10.0 × 10⁻⁶/K to the mean coefficient. For the middle third (245 cm⁻¹, 68% on F) those are 1.63 and 8.6, and for the highest (418 cm⁻¹, 60% on F) 1.22 and 5.2. In our test, a finer set of wavevectors typically moved such a parameter by under 0.1, but by up to 0.4, and a frequency by up to 6%. No mode at these wavevectors has a negative Grüneisen parameter.", "Zero-point motion changes the static crystal's volume by +1.45%, and warming to 300 K by a further +1.33%, which makes 11.63 Å³ per atom. That takes the bulk modulus from the static crystal's 71.5 GPa to 64.6. The heat capacity at 300 K is 21.4 J/(K·mol of atoms) at constant volume, and 22.2 at constant pressure.", "The calculated modes' frequencies follow, in cm⁻¹ at the volume of 0 K, with each one's Grüneisen parameter under an even pressure in brackets. At q = (1/2, 0, 0): 2 × 95 (1.20), 2 × 97 (1.54), 2 × 109 (1.34), 2 × 116 (1.78), 2 × 126 (1.64), 2 × 131 (1.61), 2 × 137 (1.95), 2 × 155 (2.18), 2 × 169 (1.68), 2 × 180 (2.60), 2 × 191 (2.23), 2 × 209 (1.69), 2 × 218 (2.33), 2 × 229 (1.55), 2 × 238 (1.82), 2 × 244 (2.00), 2 × 269 (0.76), 2 × 270 (1.39), 2 × 281 (1.51), 2 × 301 (0.87), 2 × 324 (0.58), 2 × 348 (0.74), 2 × 360 (0.69), 2 × 377 (1.74), 2 × 424 (1.74), 2 × 425 (1.39), 2 × 432 (1.29), 2 × 453 (1.90), 2 × 500 (1.19), 2 × 533 (1.11). Here q is in the reciprocal axes of the conventional cell.", "In DFT the crystal is stable at the wavevectors that were calculated, near the volume that zero-point motion gives it, and hasn't been tested elsewhere. It is stable throughout the zone in the learned potentials PET-OMAD, PET-MAD and PET-OMat, on structures that the potentials relaxed and DFT didn't. Left out are defects, melting and other changes of phase, and any anharmonicity beyond the modes' shift with strain."], "on_the_method": {"caveats": ["The wavevectors were chosen by the learned potentials PET-OMAD and PET-MAD, which give 23.6 and 21.5 × 10⁻⁶/K for the mean coefficient, on structures that the potentials relaxed and DFT didn't. In our tests such a set typically missed a denser one's mean coefficient by 1%, and one time in ten by 4%.", "For the middle third (245 cm⁻¹, 68% on F) those are 1.63 and 8.6, and for the highest (418 cm⁻¹, 60% on F) 1.22 and 5.2. In our test, a finer set of wavevectors typically moved such a parameter by under 0.1, but by up to 0.4, and a frequency by up to 6%."]}}, "run_times": {"this_calculation": ["PBEsol single point, 44 runs: from 2 s (20 atoms, 36 k-points) to 23 s (40 atoms, 24 k-points, 528 eV cutoff) on 4 vCPUs (AMD EPYC), summing to 8.1 min.", "PBEsol relaxation (20 atoms, 36 k-points, 5 steps): 14 s on 4 vCPUs (AMD EPYC).", "The learned potential PET-OMAD, relaxation, and quasi-harmonic phonons in supercells (20-atom unit cell): 2.2 min on 4 vCPUs (AMD EPYC).", "The learned potential PET-MAD, relaxation, and quasi-harmonic phonons in supercells (20-atom unit cell): 3.0 min on 4 vCPUs (AMD EPYC).", "The learned potential PET-OMat, relaxation, and quasi-harmonic phonons in supercells (20-atom unit cell): 2.2 min on 4 vCPUs (AMD EPYC).", "Together these used 63 vCPU-minutes."]}}